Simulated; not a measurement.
{"formula": "La5AgS8", "space_group": "I-4", "property": "lattice thermal conductivity", "of": {"temperature_K": 300}, "method": {"name": "the phonons' Boltzmann equation with three-phonon, four-phonon and isotope scattering, and wave-like tunnelling between branches, on forces from r²SCAN", "program": "The DFT code, phono3py 4.13 and FourPhonon 1.3, with our own scripts for the force constants", "known_error": "In our tests near 300 K, some in PBEsol, crystals that were too anharmonic for this method or had imaginary modes came out at 0.3 to 4 times the measured value."}, "notes": ["The crystal is taken as perfectly ordered, and any mixing of its elements on one kind of site, as in a solid solution, would usually lower the conductivity, and greatly if their masses differ widely.", "Wavevectors q are in the reciprocal axes of the conventional cell.", "The remaining notes are on the crystal's structure and ground state.", "r²SCAN puts Cu's and Ag's filled d levels too high, so such a compound's gap is typically 0.6 to 1.1 eV too narrow, and can close."], "caution": "Some of these results are doubtful; see the notes after them.", "structure": {"cell": {"a": 8.705, "c": 8.793}, "sites": [["Ag", "2a", 0, 0, 0], ["La", "2c", 0, 0.5, 0.25], ["La", "8g", 0.1331, 0.2508, 0.6322], ["S", "8g", 0.0677, 0.319, 0.9534], ["S", "8g", 0.0773, 0.1829, 0.3165]], "relaxed_in": "r²SCAN", "starting_structure": "a calculated one from the Materials Project"}, "values": {"conductivity_W_per_m_K": null}, "ground_state": {"method": "r²SCAN", "program": "dft", "energy_above_hull_meV_per_atom": 28, "magnetic_order": "none"}, "notes_on_the_results": {"notes": ["The conductivity isn't settled, since at 300 K the calculated widths of its phonons are on average 21.1% of their frequencies, counting none as over 100%, and we trust this perturbation theory only up to 8%. Without four-phonon scattering, whose calculated rates are unsure once they are so high, the mean width would be 13.6%. The fitted force constants give no imaginary phonon.", "The solution itself came to 0.40 W/(m K), as a mean over directions. That and the figures below may be far off, and count as no values. In our tests, crystals that were too anharmonic mostly came out at 0.4 to 0.9 times their measured conductivities, but CuI at 4 times. The force constants were fitted to the forces in 100 randomly displaced supercells, with Born charges found by perturbation theory with r²SCAN.", "By direction, the solution came to 0.41 W/(m K) in the plane of a and b, and 0.37 along c.", "The heat capacity is 1.64 MJ/(m³ K). In displacements as large as classical thermal motion's, the cubic forces are 16% of the harmonic ones. The strongest bonds set that figure, which says little of a loosely held atom. Over all the modes, most of which carry little heat, the phonons' widths are on average 21.1% of their frequencies, and would be 13.6% without four-phonon scattering. Four-phonon collisions make 33% of the scattering of those that carry the heat.", "Half of the heat is carried by phonons below 95 cm⁻¹, and nine tenths below 248, in a spectrum that reaches 299. Half is carried by free paths of over 0.49 nm, in modes that hold 6.4% of the heat capacity. Half is carried by phonons that are faster than 0.99 km/s, and half by those that live longer than 0.59 ps. These medians follow whichever modes still carry the heat, so more scattering can raise them.", "By frequency, in steps of 50 cm⁻¹ from zero, the shares of the heat are 25, 28, 18, 7, 13 and 10%. By branch, counted from the lowest at each wavevector, the first 6 carry 7, 14, 2, 4, 6 and 8%, and the other 36 together 60%.", "These are the 8 modes with the largest shares of the heat on this mesh of 686 wavevectors, each with its number of equivalent wavevectors, its frequency, speed and lifetime, and their joint share: branch 2 at q = (1/7, 0, 0), ×4, 12 cm⁻¹, 1.9 km/s, 21 ps, 9.9%; branch 1 at q = (1/7, 0, 0), ×4, 10 cm⁻¹, 2.4 km/s, 3.9 ps, 2.9%; branch 2 at q = (0, 0, 1/7), ×2, 12 cm⁻¹, 2.2 km/s, 6.2 ps, 2.4%; branch 1 at q = (0, 0, 1/7), ×2, 12 cm⁻¹, 2.2 km/s, 6.2 ps, 2.4%; branch 6 at q = (1/7, 1/7, 2/7), ×8, 62 cm⁻¹, 4.0 km/s, 0.73 ps, 1.9%; branch 6 at q = (0, 0, 2/7), ×2, 54 cm⁻¹, 4.4 km/s, 2.1 ps, 1.8%; branch 6 at q = (1/7, 0, 2/7), ×8, 58 cm⁻¹, 4.2 km/s, 0.34 ps, 1.0%; branch 2 at q = (1/7, 0, 1/7), ×8, 18 cm⁻¹, 1.6 km/s, 1.6 ps, 0.9%. The modes nearest Γ also stand for the longer waves that the mesh misses, so their shares, and those of the lowest frequencies, depend on the mesh. The four-phonon rates are sampled at random, so the lifetime and share of a mode that is scattered mostly that way can be far off.", "It would be 22% higher without four-phonon scattering, the same with one isotope of each element, and the same by relaxation times. Tunnelling between modes gives 73% of it, or 0.29 W/(m K), which is left out of the shares of the heat above. Our own correction for the longest sound waves, which phono3py's mesh samples poorly, gives 2% of the conductivity. In grains of 100 nm, whose walls scatter every phonon, it is 0.39 W/(m K), or 98% as much. That includes 0.29 W/(m K) of tunnelling, which was calculated again with the walls' scattering added to the modes' widths. Of the heat in those grains, tunnelling aside, half is carried below 100 cm⁻¹ and nine tenths below 250, and the lowest three branches carry 19%. With tunnelling, the conductivity within such a grain is 0.40 W/(m K) along a, 0.40 along b and 0.37 along c. Tunnelling isn't calculated again for the mean values without four-phonon scattering and with one isotope of each element, but is held at 0.29 W/(m K).", "By the fitted force constants, the lowest optical mode at Γ is 17 cm⁻¹, moving the atoms mostly along c, with 87% of its kinetic energy on Ag; and the lowest mode of the waves that double the cell, at q = (1/2, 1/2, 0), is 9 cm⁻¹, moving the atoms mostly along c, with 88% of its kinetic energy on Ag. Under 40 cm⁻¹ the fit can be off by tens of cm⁻¹, and can hide a weak instability. A mode can be low because its atoms are heavy, so these shares needn't show which atom is held most loosely.", "At 300 K its phonons are strongly damped. Heat then also shifts their frequencies, which is left out, and can change the value by a third or more.", "Its harmonic spectrum, by frozen waves, leaves it unsettled whether any mode is imaginary. The lowest came out at 1i cm⁻¹ at q = (1/2, 1/2, 0)."]}, "run_times": {"this_property": ["Drawing of randomly displaced supercells: 1 s on 4 vCPUs (AMD EPYC).", "r²SCAN single point, 104 runs: from 7 s (56 atoms, 4 k-points) to 47 s (70 atoms, 12 k-points) on 16 vCPUs (AMD EPYC), summing to 34 min.", "r²SCAN DFPT permittivity and Born charges with their ground state (14 atoms, 45 k-points, further k-points of its own for the field's response): 19 s on 4 vCPUs (AMD EPYC 9R45).", "phono3py and FourPhonon, phonon Boltzmann transport with three-phonon scattering and randomly sampled four-phonon processes, after a fit of force constants to given forces (14 atoms, 686 three-phonon q-points): 4.9 min on 16 vCPUs (AMD EPYC).", "Together these used 10 vCPU-hours."]}}